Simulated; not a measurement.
{"formula": "LaYGe3", "space_group": "Cmcm", "property": "Bader charges", "method": {"name": "r²SCAN, with Bader's analysis of the density", "program": "our DFT code", "known_error": "In our tests on over 100 crystals, our DFT code's and VASP's mean charges of an element differed by 0.01 e in the median, and by about 0.3 e at most, in perchlorates, where our DFT code's match a calculation with all the electrons."}, "notes": ["Sites are numbered by element in the order of the structure's list, and are given only where an element's atoms differ by 0.05 e or more.", "A Bader charge is not an oxidation state: in a salt it's usually smaller, and in an alloy it also counts how the atoms share the space.", "Our own script averages the atoms' charges, and gives any maximum of the density on a bond between two like atoms of a non-metal or metalloid to those atoms.", "Electrons between the atoms, as in an electride, count as an atom's unless the density has a maximum there."], "structure": {"cell": {"a": 4.356, "b": 26.893, "c": 4.029}, "sites": [["La", "4c", 0, 0.0729, 0.25], ["Y", "4c", 0, 0.7967, 0.25], ["Ge", "4c", 0, 0.3746, 0.25], ["Ge", "4c", 0, 0.4723, 0.25], ["Ge", "4c", 0, 0.6873, 0.25]], "relaxed_in": "r²SCAN", "starting_structure": "a calculated one from the Alexandria database"}, "values": {"mean_charges_e": {"La": 1.44, "Y": 1.58, "Ge": -1.01}, "charges_of_unlike_sites_e": {"Ge1": -0.91, "Ge2": -0.76, "Ge3": -1.35}, "mean_basin_volumes_Å3": {"La": 23.5, "Y": 17.0, "Ge": 25.8}}, "ground_state": {"method": "r²SCAN", "program": "our DFT code", "energy_above_hull_meV_per_atom": 43, "magnetic_order": "none"}, "run_times": {"this_property": ["Our DFT code, r²SCAN single point with Bader charges (10 atoms, 384 k-points): 44 s on 4 vCPUs (AMD EPYC)."]}}